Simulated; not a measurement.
{"formula": "MnO2", "space_group": "P6_3mc", "property": "magnetic ground state among collinear orders", "method": {"name": "r²SCAN+U+rVV10 (U = 1.7 eV on Mn)", "program": "dft", "known_error": "On oxides and halides with a U in our tests, it told rightly whether a magnet has a net moment or is an antiferromagnet in 158 of 184, missed measured ordered moments by 0.3 μB on average, and gave an order to 10 of 11 that really have none. Its competing phases and elements may have used any of our builds. Put on one zero, their energies agreed within 0.13 meV per atom in nine of ten, but about one magnetic run in fifty ended in another state."}, "notes": ["The moments are spins alone, and a site's is that within a sphere whose radius is about 0.4 of its atom's shortest bond.", "A label such as O2 counts that element's sites, in the structure's order.", "In our tests on oxides, the gap in r²SCAN with a U missed measured ones by 0.5 eV on average, and was about as often too wide as too narrow."], "caution": "Some of these results are doubtful; see the notes after them.", "values": {"magnetic_order": "ferromagnetic", "kind_of_order_is_decided_in_this_method": true, "net_moment_μB_per_formula_unit": 3.0, "magnetisation_T": 1.12, "site_moments_μB": {"Mn": 2.7, "O2": -0.05, "O1": -0.05}, "list_of_orders": [{"order": "parallel spins", "energy_meV_per_magnetic_atom": 0}, {"order": "spins opposed in none of the Mn–Mn pairs at 2.86 Å and half at 4.71 Å", "energy_meV_per_magnetic_atom": 0.8}, {"order": "spins opposed in none of the Mn–Mn pairs at 2.86 Å and all at 4.71 Å", "energy_meV_per_magnetic_atom": 1.6}, {"order": "spins opposed in 1/3 of the Mn–Mn pairs at 2.86 Å and 1/6 at 4.71 Å", "energy_meV_per_magnetic_atom": 11.1}]}, "measured": ["Measured on MnO2 (rutile, P42/mnm): ordered moment 2.34 μB (for Mn, neutron scattering).", "Measured on MnO2 (P42/mnm): ordered moment 2.34 μB (for Mn)."], "structure": {"cell": {"a": 2.864, "c": 8.817}, "sites": [["Mn", "2b", "1/3", "2/3", 0], ["O", "2a", 0, 0, 0.1072], ["O", "2b", "1/3", "2/3", 0.3927]], "relaxed_in": "r²SCAN+U+rVV10 (U = 1.7 eV on Mn)", "starting_structure": "a calculated one from the Open Quantum Materials Database"}, "ground_state": {"method": "r²SCAN+U+rVV10", "program": "dft", "energy_above_hull_meV_per_atom": 72}, "notes_on_the_results": {"notes": ["By their coarse meshes of k-points, the list's energies can be several meV off.", "The crystal's relaxation began in space group Cmc2_1 with 6 atoms in the primitive cell, and ended within 0.03 Å of the higher symmetry of space group P6_3mc.", "The crystal lies 72 meV per atom above another structure of this formula, a measured one (COD 1514234) in space group P4_2/mnm.", "This is the lowest state found from ten collinear starts. The list's distances and energies, per Mn, are from rougher runs with fewer k-points, on the structure relaxed from parallel spins. With the two compared states relaxed and with the full k-points, the best other state lies 0.8 meV per Mn higher. The list leaves out further states, from +25 up."]}}